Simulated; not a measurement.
{"title": "Selective deposition: RuO₄ [ruthenium tetroxide] on a layer of the inhibitor pyrrole on bare TiN(100)", "layer": {"each_molecule_binds_by": "pyrrole → C₄H₄N* + ½ H₂", "molecules_in_the_full_cell": 7, "molecules_per_nm2": 3.9, "note": "The layer is taken as given here, whether or not it would form and last at a process's temperature."}, "notation": "A star marks what is bound to the surface, and an inhibitor's group is written as its formula in square brackets.", "series": [{"series": "Selective deposition: RuO₄ [ruthenium tetroxide] on a layer of pyrrole on each surface", "what_changes": "the surface"}, {"series": "Selective deposition: each precursor on a layer of pyrrole on bare TiN(100)", "what_changes": "the precursor"}, {"series": "Selective deposition: RuO₄ [ruthenium tetroxide] on a layer of each inhibitor on bare TiN(100)", "what_changes": "the inhibitor"}], "method": {"slab": "The slab was cut from the bulk crystal, with 4 atomic layers. The lowest 2 are held at the bulk's places. Its pattern was then repeated in a wider cell. Learned potentials proposed the layer's packing. For this record DFT relaxed all but the 80 held atoms of the slab's 223 (Ti₈₀C₂₈H₂₈N₈₇), in a periodic cell of 13.36 by 13.36 Å at 90° (1.78 nm²) that is 27.5 Å high. Those atoms and that height are the full layer's.", "dft": "Plane-wave PAW DFT, with a cutoff of 540 eV (around which the plane waves fade out), a 2×2 mesh of k-points shifted from Γ by 0.5 and 0.5 of a step, Gaussian smearing of 0.2 eV and a dipole correction. Each gas is one molecule in a box, at the same cutoff. Structures were converged on r²SCAN+rVV10's own forces, to 0.05 eV/Å, or at worst 0.1, unless a doubt says otherwise, by our optimiser, in which a learned potential only chooses the next point. Each energy is then a single point with a search for lower electronic states, magnetic ones included. The values in optB88-vdW and rev-vdW-DF2 are such single points on r²SCAN+rVV10's structures, and not those methods' own minima or saddles.", "search": "The structures were proposed by the potential PET-MAD (PET-MAD-S 1.6, learned from r²SCAN without spin), with D3(BJ) added. For binding, the whole precursor was dropped on the layer from up to 24 starts, and the lowest were briefly annealed with the layer. A reaction's own start counts as bound too, unless the potential's way in to it has a hump that would hinder it. A lower start behind such a hump is noted, or listed as a reaction if it binds by over 1.8 eV. Each search's energies count from the lowest, in DFT, of a few forms of the layer alone, among them any lower one that it had itself made. These reactions were searched, unless a note says otherwise: the sort that is fastest on the clean face and up to two others, at the roomiest places that the layer leaves, and the likeliest of a few sorts of attack on the inhibitor. For each, the precursor was lowered into the layer from up to 24 starts, held with its bonds half made, and annealed. The lowest structures were climbed to saddles, or scanned along those bonds. Where the top was low, the precursor was also drawn back out by stages, to look for a higher point on its way in. DFT then converged the best path's top and its products, but didn't follow the path between them. A saddle has a negative curvature in DFT along the reacting bonds, and may have soft unstable motions besides. Where none was reached, the top is a structure that springs held, without the springs' energy, which can lie above or below the true saddle. Where the way in has a top too, the values are for the one whose free energy at 500 K is estimated to be higher, and each rate takes whichever is higher by its own method and temperature. A second learned potential also annealed some of the best structures, and its structure is used where DFT found that clearly lower. A lower pose or path, or another reaction altogether, may exist.", "warnings": "The optimiser's points go through the program's interface for dynamics, which can warn of a trajectory's energy whenever the search jumps to an unrelated structure. A real change of electronic state at a given structure shows against its single point, and is then listed as a doubt.", "states": "All of these are r²SCAN+rVV10's, unless a key names another method. An atom's number is its place in the cell, and a bonded neighbour is any atom within about 1.3 times the sum of the covalent radii, which at a saddle can be a mere contact. Energies count from the surface before the step, with any arriving gas far away. Atoms' moments are Hirshfeld's. The dipole is the whole cell's, and is positive where its positive end is on top. The room above a site is the mean distance to the inhibitors' nearest heavy atom from points 1.5, 3 and 4.5 Å above it, each counted up to 6 Å. Positions are those of the precursor and the atoms that hold it, with the vacuum along +z.", "rates": "Rates are by transition-state theory, from each named method's energies on r²SCAN+rVV10's structures, with a value for each temperature. The spread is the range of the methods' logarithms. rev-vdW-DF2 and optB88-vdW are close kin, so their agreement shows little. Gases are ideal, with their translation, rigid rotation, symmetry number and spin. Vibrations from the clean face are r²SCAN+rVV10's harmonic ones for the same sort of state without the inhibitor, so they leave out any entropy that crowding takes. Estimated vibrations come from a rule of ours, which turns a gas's rigid motions into soft vibrations and is fitted to calculated ones, so their prefactors are only typical ones. On 919 calculated states, most of them outside that fit, it misses the free energy's thermal part by 12% on average (about 13-fold in a rate at 280 °C), and by far more with bulky ligands, so it's shifted to match a like calculated state where there is one. Every site is taken to cover 0.2 nm², to match the calculated one, to ignore its neighbours and to trap each molecule that strikes it while it's empty. Desorption follows from that by detailed balance. “At once” marks a constant over kT/h, about 10¹³ s⁻¹, where this theory fails and no spread is given. A reaction's rate is how fast an unreacted site is converted for good, if that were its only reaction. A product can fall back until its by-product leaves, or until a further step uses it up, which is assumed to take a second. Only the time that a site spends unreacted is counted, so a rate can exceed that step's. The rate includes the wait for a molecule, so it can't exceed the collisions, and methods that all reach that limit may still differ on the barrier. Tunnelling, other conformers and a weakly bound molecule's free gliding are left out, so the spread isn't the whole error. These are single steps on an ideal face, and not rates of growth."}, "known_errors": ["This method's transition states missed our check against measurements: r²SCAN+rVV10 put 18 of 19, mostly of small molecules on silicon and metals, lower against the gas than experiments do, and was off by 0.38 eV on average (76% of their mean size, or 3.7 decades in a rate at 250 °C), and rev-vdW-DF2 by 0.30 eV (59%). A second check judged r²SCAN+rVV10's mean errors by pass marks that we fixed beforehand. Its measurements are mostly of small molecules, and its desorptions mostly of weakly bound ones, near 200 K. The 55 free-energy barriers to desorption from metals were 22% off, mostly too high, which passes, but is no better than guessing one value for all (rev-vdW-DF2 was 30% off, mostly too low, and misses). Without Au and Ag r²SCAN+rVV10's error is 32%, which would miss. The 31 on bare oxides and graphite were 18% off, which passes (rev-vdW-DF2 was 29% off, and misses). The 20 prefactors of desorption were 1.5 decades off, mostly too high, which only just passes, but is no better than guessing one value for all. The 16 free-energy barriers to a first reaction on metals were 26% off, mostly too low, which misses (rev-vdW-DF2 was 26% off, mostly too low, and misses). The 14 free-energy barriers to a layer's decomposition on metals were 51% off, mostly too high, which misses, and is no better than guessing one value for all (rev-vdW-DF2 was 50% off, and misses). The worst was four times too high, in a perfect layer that left its fragments no free site, and 3 more layers gave no value. The 10 chances that a precursor reacts at a collision were 4.2 decades off, too high in 8, which misses, and is no better than guessing one value for all (rev-vdW-DF2 was 4.0 decades off, too high in 8, and misses). About half of those references are our estimates from the dose that saturates a face, whereas the calculation is for its best site. The 12 chances that H₂ or CH₄ reacts at a collision with a metal were 1.6 decades off, too high in 12, which passes (rev-vdW-DF2 was 1.0 decades off, too high in 10, and passes). The 43 full layers' densities were 27% off, which misses. On metals the outcome was right for 42 of 43 molecules that react on heating, and 18 of 27 that leave whole, which misses. Another 5 of its slowest cases hadn't ended. No rate was checked for a precursor of Mo, Ru or Hf, on a native oxide, or for any precursor on a layer.", "The layer is one packing in a small periodic cell, on an ideal slab, and a missing molecule repeats in every cell. A real layer has a range of gaps, and boundaries and dirt, and can spread aside to make room. A co-reactant can also change it, as by hydrolysing a silane's remaining ligands. So these numbers don't say whether a real film grows. No barrier in a layer has been checked against a measurement.", "Forty cases on layers were searched again, from another seed and with twice the effort. In r²SCAN+rVV10, 76 bound states moved by 0.06 eV on average (5% of the binding), and three were lower by 0.2 to 0.9 eV. 126 reactions' tops moved by 0.15 eV (13% of their mean distance from the gas's level): 12 were lower by 0.2 to 1.3 eV, and 14 higher by 0.2 to 1.0. So the fastest rate at 250 °C moved over a hundredfold on 17 of 75 faces. Both searches share their potentials and their rules for sites, and can miss the same path.", "Outside the rates, energies are electronic ones, extrapolated to no smearing, with no zero-point, thermal or entropy terms and no spin–orbit coupling. They hold for this slab and coverage, and the slab's size wasn't varied for this case.", "These are calculated steps on ideal slabs, and no forecast of whether or where a film grows, even where the methods agree. A rule that we built on such steps called 22 of 50 published cases of selective deposition rightly (44%), where always saying “no selectivity” gets 25."], "on_the_full_layer": {"the_layer_alone": {"room_above_the_roomiest_site_Å": 2.6, "work_function_eV": 4.45, "dipole_e_Å": -1.92}, "binding": {"doubts": ["Some of these results are doubtful; see the notes after them."], "value": {"quantity": "adsorption energy of the whole precursor, which is negative where it binds", "eV": {"r²SCAN+rVV10": -5.48, "optB88-vdW": -4.89, "rev-vdW-DF2": -4.41}, "agreement": "The slab's 3 methods with dispersion agree on the sign, and span 1.07 eV, or 20% of r²SCAN+rVV10's value."}, "held_by": "bonding of its O to the face's Ti", "shortest_distances_Å": {"its O to the face's Ti": 1.75}, "height_of_its_Ru_above_the_undisturbed_layer's_highest_heavy_atom_Å": -1.4, "bader_charge_of_the_bound_molecule_e": -1.81, "notes_on_the_results": {"doubts": ["The search moved inhibitors by up to 2.1 Å across the face, and the energies include that. No barrier to those moves was calculated, so the layer may block more than this shows."]}}, "reactions": [{"sort": "scission of its Ru–O bond", "equation": "RuO₄ → RuO₃* + O*", "outcome": "Its products didn't keep their bonds as DFT relaxed them."}], "not_searched": ["No further reaction was searched, since in the learned potential the precursor reacts freely with the face itself."], "note_on_the_rates": "The bound precursor hardly leaves at these temperatures, so its metal is taken up however slowly it then reacts.", "rates": {"celsius": [150, 250, 350], "gas_pressure_Pa": 10, "log10_collisions_with_a_site_per_second": [4.3, 4.3, 4.2], "the_whole_molecule": {"vibrations": "estimated", "entropy_of_adsorption_J_per_mol_K_at_250_C_and_1_bar": -187, "desorption": {"log10_prefactor_per_second_at_250_C": 17.8, "arrhenius_activation_energy_eV_at_250_C": {"r²SCAN+rVV10": 5.45, "rev-vdW-DF2": 4.38, "optB88-vdW": 4.86}, "log10_rate_constant_per_second": {"r²SCAN+rVV10": [-47.2, -34.8, -26.3], "rev-vdW-DF2": [-34.4, -24.4, -17.6], "optB88-vdW": [-40.1, -29.0, -21.5], "spread": [12.8, 10.4, 8.7]}}, "log10_share_of_sites_taken_if_it_did_not_react": {"r²SCAN+rVV10": [0.0, 0.0, 0.0], "rev-vdW-DF2": [0.0, 0.0, 0.0], "optB88-vdW": [0.0, 0.0, 0.0], "spread": [0.0, 0.0, 0.0]}}}, "notes_on_the_results": {"doubts": ["No reaction with lasting products was found, which doesn't show that there is none."]}}, "on_the_layer_with_one_molecule_missing": {"the_layer_alone": {"room_above_the_roomiest_site_Å": 3.3, "work_function_eV": 4.41, "dipole_e_Å": -1.87}, "binding": {"notes_on_the_results": {"doubts": ["No sound bound state of the whole precursor was found."]}}, "reactions": [{"sort": "scission of its Ru–O bond", "equation": "RuO₄ → RuO₃* + O*", "outcome": "DFT converged a saddle.", "doubts": ["Some of these results are doubtful; see the notes after them."], "values": [{"quantity": "energy of the saddle, from the layer and the gas apart", "eV": {"r²SCAN+rVV10": -5.55, "optB88-vdW": -4.85, "rev-vdW-DF2": -4.45}, "agreement": "The slab's 3 methods with dispersion agree on the sign, and span 1.10 eV, or 20% of r²SCAN+rVV10's value."}, {"quantity": "that top less the same reaction's on the clean face, each from its own reactants apart, in its own cell and at its own best site, which needn't be the same one", "eV": {"r²SCAN+rVV10": 1.44, "optB88-vdW": 1.22, "rev-vdW-DF2": 1.17}, "agreement": "The slab's 3 methods with dispersion agree on the sign, and span 0.27 eV, or 19% of r²SCAN+rVV10's value."}, {"quantity": "reaction energy with all the products on the surface, from the layer and the gas apart", "eV": {"r²SCAN+rVV10": -7.9, "optB88-vdW": -6.95, "rev-vdW-DF2": -6.49}, "agreement": "The slab's 3 methods with dispersion agree on the sign, and span 1.41 eV, or 18% of r²SCAN+rVV10's value."}], "states": [{"state": "the reaction's top", "energy_eV": -5.55, "lengths_Å": {"Ru215–O217": 2.87, "O217–Ti133": 1.71}, "height_of_its_Ru_above_the_undisturbed_layer's_highest_heavy_atom_Å": -2.1, "bonded_neighbours_Å": {"Ti133": "O217 1.71, N150 2.13, N151 2.17, N146 2.24, N145 2.24, N113 2.45", "Ru215": "O218 1.69, O216 1.97, O219 2.08, N164 2.12, N145 2.25", "O217": "Ti133 1.71"}, "bader_charges_e": {"Ti133": 1.96, "Ru215": 1.48, "O217": -0.99}, "moments_muB": {"cell": 1.13, "Ti133": -0.05, "Ru215": 0.73, "O217": 0.07}, "work_function_eV": 4.79, "dipole_e_Å": -2.26}, {"state": "the products on the surface", "energy_eV": -7.9, "lengths_Å": {"Ru215–O217": 4.59, "O217–Ti133": 3.44}, "height_of_its_Ru_above_the_undisturbed_layer's_highest_heavy_atom_Å": -2.4, "bonded_neighbours_Å": {"Ti133": "O218 1.74, N151 2.09, N150 2.14, N146 2.16, N145 2.21, N113 2.40", "Ru215": "N145 1.98, N164 2.08, O219 2.03, O218 2.03, O216 2.05", "O217": "Ti121 1.62"}, "bader_charges_e": {"Ti133": 2.01, "Ru215": 1.23, "O217": -0.89}, "work_function_eV": 4.79, "dipole_e_Å": -2.26}], "positions_Å": {"the reaction's top": "N113 12.02 2.67 10.25; Ti133 12.07 2.55 12.70; Ti139 8.01 4.02 12.60; Ti140 10.75 5.36 12.69; N145 10.00 3.32 12.33; N146 12.71 4.65 12.28; N150 11.30 0.62 12.22; N151 14.13 2.03 12.25; N164 9.26 1.20 14.58; Ru215 10.06 3.17 14.58; O216 8.24 3.88 14.34; O217 12.52 1.76 14.15; O218 10.68 2.99 16.14; O219 10.72 5.13 14.38"}, "notes_on_the_results": {"doubts": ["Its saddle wasn't followed down to the reactants and the products.", "The search moved inhibitors by up to 2.5 Å across the face, and the energies include that. No barrier to those moves was calculated, so the layer may block more than this shows.", "Bonds that the equation doesn't show have changed in the products on the surface (Ru215–O216 and Ru215–O218 parted), and its energy includes that."]}}], "not_searched": ["No further reaction was searched, since in the learned potential the precursor reacts freely with the face itself."], "rates": {"celsius": [150, 250, 350], "gas_pressure_Pa": 10, "log10_collisions_with_a_site_per_second": [4.3, 4.3, 4.2], "reactions": [{"equation": "RuO₄ → RuO₃* + O*", "vibrations": "from the clean face", "log10_reverse_rate_constant_per_second": {"r²SCAN+rVV10": [-15.5, -10.2, -6.6], "rev-vdW-DF2": [-11.9, -7.3, -4.1], "optB88-vdW": [-12.7, -7.9, -4.7], "spread": [3.6, 2.9, 2.5]}, "log10_chance_that_a_colliding_molecule_reacts_before_it_leaves": {"r²SCAN+rVV10": [0.0, 0.0, 0.0], "rev-vdW-DF2": [0.0, 0.0, 0.0], "optB88-vdW": [0.0, 0.0, 0.0], "spread": [0.0, 0.0, 0.0]}, "log10_rate_per_site_per_second": {"r²SCAN+rVV10": [4.3, 4.3, 4.2], "rev-vdW-DF2": [4.3, 4.3, 4.2], "optB88-vdW": [4.3, 4.3, 4.2], "spread": [0.0, 0.0, 0.0]}}]}}, "run_times": ["annealing of the layer with the learned potential PET-MAD and D3(BJ), 2 runs (214 to 223 atoms): 615 to 1,005 s each on 16 vCPUs (AMD EPYC, Intel Xeon).", "search for the precursor's poses on the layer with the learned potential PET-MAD and D3(BJ), 2 runs (219 to 228 atoms): 1,015 to 1,157 s each on 16 vCPUs (Intel Xeon).", "search for the precursor's reaction in the layer with the learned potential PET-MAD and D3(BJ), 2 runs (219 to 228 atoms): 3,862 to 4,866 s each on 16 vCPUs (AMD EPYC).", "r²SCAN+rVV10 relaxation of a molecule in the DFT code, with the learned potential PET-MAD choosing the steps (5 atoms): 27 s on 8 vCPUs (AMD EPYC).", "r²SCAN+rVV10 single point of a molecule in the DFT code, with a search for lower electronic states (5 atoms): 35 s on 8 vCPUs (AMD EPYC).", "r²SCAN+rVV10 relaxation, with the learned potential PET-MAD choosing the steps, 11 runs (214 to 228 atoms): 87 to 2,134 s each on 16 vCPUs (AMD EPYC, Intel Xeon).", "anneals by molecular dynamics, and relaxations with a learned potential, and not DFT, 3 runs (219 to 228 atoms): 150 to 204 s each on one shared H100.", "r²SCAN+rVV10 single point, with a search for lower electronic states, 6 runs (214 to 228 atoms): 958 to 5,598 s each on 16 vCPUs (AMD EPYC, Intel Xeon).", "rev-vdW-DF2 single point, with a search for lower electronic states, 4 runs (214 to 228 atoms): 530 to 1,431 s each on 16 vCPUs (Intel Xeon).", "optB88-vdW single point, with a search for lower electronic states, 4 runs (214 to 228 atoms): 389 to 1,600 s each on 16 vCPUs (AMD EPYC, Intel Xeon).", "rev-vdW-DF2 single point of a molecule in the DFT code, with a search for lower electronic states (5 atoms): 14 s on 8 vCPUs (AMD EPYC).", "optB88-vdW single point of a molecule in the DFT code, with a search for lower electronic states (5 atoms): 13 s on 8 vCPUs (AMD EPYC).", "r²SCAN+rVV10 relaxation, with the learned potential PET-MAD choosing the steps (219 atoms): 3,809 s on 32 vCPUs (Intel Xeon).", "r²SCAN+rVV10 single point, with a search for lower electronic states, 2 runs (219 atoms): 494 to 534 s each on 32 vCPUs (AMD EPYC).", "r²SCAN+rVV10 search for a saddle in the DFT code, with the learned potential PET-MAD choosing the steps (219 atoms): 1,546 s on 16 vCPUs (AMD EPYC).", "r²SCAN+rVV10 search for a saddle in the DFT code, with the learned potential PET-MAD choosing the steps (219 atoms): 7,524 s on 32 vCPUs (Intel Xeon).", "rev-vdW-DF2 single point, with a search for lower electronic states (219 atoms): 381 s on 32 vCPUs (AMD EPYC).", "optB88-vdW single point, with a search for lower electronic states (219 atoms): 1,253 s on 32 vCPUs (Intel Xeon)."]}